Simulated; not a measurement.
{"formula": "CsNiI3", "space_group": "P6_3/mmc", "property": "dielectric response", "method": {"name": "r²SCAN+U+rVV10 (U = 2.4 eV on Ni) finite displacements for the vibrations and the Born charges, by forces and Berry phases, and HSE06 perturbation theory for the electronic permittivity, at 0 K, in its magnetic order and averaged over that order's domains", "program": "dft", "known_error": "In our tests of this method on magnetic insulators in which HSE06 gave a value, most of them with a U, the electronic permittivity was typically 5% from the measured one (12 crystals, whose mean errors reached 10%), and the static one typically 7% (15, many measured at room temperature, whose mean errors reached 21%)."}, "notes": ["The indices and the reflectance, at normal incidence, hold well below the gap and above the vibrations, and the polarisability is by Clausius and Mossotti's relation. A single permittivity is a mean over directions, and the single index and the reflectance follow from the mean electronic permittivity. The principal indices are listed lowest first, and the birefringence is their spread.", "Tensors have x along a and y in the plane of a and b, and a Born tensor is that of the atom at its site's listed position, with a row for each direction of the field.", "The listed frequencies are harmonic, at Γ and transverse, with each degenerate set given once. Stability away from Γ wasn't calculated.", "The values leave out spin–orbit coupling.", "The remaining notes are on the crystal's structure and ground state.", "In our tests on five chlorides and bromides, the gap in r²SCAN with a U was up to 1.5 eV too narrow.", "With spin–orbit coupling a gap in r²SCAN+U+rVV10 is usually too narrow, so it needn't be nearer the real one than the gap without.", "r²SCAN+U+rVV10 can choose the wrong magnetic order, or give one to a crystal that really has none."], "caution": "Some of these results are doubtful; see the notes after them.", "values": {"static_permittivity": 7.92, "electronic_permittivity": 4.17, "ionic_permittivity": 3.74, "refractive_index": 2.04, "principal_refractive_indices": [2.009, 2.009, 2.109], "birefringence": 0.101, "reflectance_below_the_gap": 0.117, "electronic_polarisability_Å3_per_formula_unit": 22.7, "static_permittivity_tensor": [[7.04, 0, 0], [0, 7.04, 0], [0, 0, 9.66]], "electronic_permittivity_tensor": [[4.03, 0, 0], [0, 4.03, 0], [0, 0, 4.45]], "born_charges_e": [{"site": "Cs", "mean": 1.45, "tensor": [[1.51, 0, 0], [0, 1.51, 0], [0, 0, 1.34]]}, {"site": "Ni", "mean": 1.77, "tensor": [[1.38, 0, 0], [0, 1.38, 0], [0, 0, 2.53]]}, {"site": "I", "mean": -1.07, "tensor": [[-0.55, 0, 0], [0, -1.38, 0], [0, 0, -1.29]]}], "infrared_active_frequencies_cm-1": [41, 51, 87, 126, 158], "permittivity_that_each_adds": [0.93, 1.63, 0.02, 0.81, 0.36], "other_optical_frequencies_cm-1": [33, 38, 40, 59, 64, 66, 84, 88, 94, 110, 123, 123, 176], "highest_polar_longitudinal_frequency_cm-1": 169}, "structure": {"cell": {"a": 7.987, "c": 6.699}, "sites": [["Cs", "2c", "1/3", "2/3", 0.25], ["Ni", "2a", 0, 0, 0], ["I", "6h", 0.84, 0.68, 0.25]], "relaxed_in": "r²SCAN+U+rVV10 (U = 2.4 eV on Ni)", "starting_structure": "a measured one from the Crystallography Open Database"}, "ground_state": {"method": "r²SCAN+U+rVV10", "program": "dft", "energy_above_hull_meV_per_atom": 0, "magnetic_order": "antiferromagnetic"}, "notes_on_the_results": {"notes": ["Those differ slightly, which adds to the error of any difference between the runs, and can by itself fail a check.", "Perturbation theory here doesn't take r²SCAN with spin, so the electronic permittivity is HSE06's, on the same structure. The field's k-mesh was a little too coarse. So HSE06's response is corrected by half of the change that PBEsol+U shows from that mesh to a converged one, since HSE06's electronic permittivity changed by about that share in our tests. Uncorrected, the mean electronic permittivity is 4.11.", "Of the 3.74 that the ions add to the mean permittivity, 1.63 comes from the vibration at 51 cm⁻¹ (kinetic energy 72% Cs and 24% I), 0.93 from that at 41 cm⁻¹ (77% Cs and 20% I) and 0.81 from that at 126 cm⁻¹ (86% Ni and 14% I). The polar vibrations' mean frequency, weighted by what each adds and taken over inverse squares, is 54 cm⁻¹.", "The lowest optical vibration's kinetic energy is 100% I, and the highest one's 86% Ni and 14% I.", "The structure's symmetry forbids piezoelectricity.", "For comparison, the crystal was relaxed again and calculated wholly in PBEsol, with a U of 6.2 eV on Ni, without dispersion forces. Its volume there is 1.4% smaller. Its gap on the k-mesh is then 1.44 eV. That gives a mean electronic permittivity of 4.76 and a static one of 10.0, with the lowest vibration at 29 cm⁻¹. That relaxation, and any run in PBEsol with phonons or Berry phases, count in this record's times, but not in its values.", "The remaining notes are on the crystal's structure and ground state.", "The ground state's band edges weren't searched for again with spin–orbit coupling, so its gap with that may be too wide."]}, "run_times": {"this_property": ["r²SCAN+U+rVV10 finite-difference Γ-point phonons with their ground state (20 atoms, 24 k-points, spin-polarised): 5.4 min on 16 vCPUs (AMD EPYC).", "r²SCAN+U+rVV10 single point with Berry-phase polarisation, 13 runs (20 atoms, 60 k-points, spin-polarised): 23 to 95 s each on 16 vCPUs (AMD EPYC), summing to 16 min.", "HSE06 single point (20 atoms, 8 k-points, spin-polarised): 71 s on 16 vCPUs (AMD EPYC).", "HSE06 DFPT permittivity and Born charges with their ground state (20 atoms, 8 k-points, spin-polarised): 54 min on 32 vCPUs (AMD EPYC).", "PBEsol+U single point (20 atoms, 18 k-points, spin-polarised): 30 s on 4 vCPUs (AMD EPYC).", "PBEsol+U single point (20 atoms, 60 k-points, spin-polarised): 13 s on 16 vCPUs (AMD EPYC).", "PBEsol+U single point with band energies, 4 runs (20 atoms, 60 k-points, spin-polarised): from 14 s (bands at 4 k-points) to 45 s (bands at 36 k-points) on 16 vCPUs (AMD EPYC), summing to 1.9 min.", "PBEsol+U DFPT permittivity and Born charges with their ground state (20 atoms, 8 k-points, spin-polarised): 3.5 min on 16 vCPUs (AMD EPYC).", "PBEsol+U DFPT permittivity and Born charges with their ground state (20 atoms, 36 k-points, further k-points of its own for the field's response, spin-polarised): 3.2 min on 16 vCPUs (AMD EPYC).", "PBEsol+U relaxation, 2 runs (20 atoms, spin-polarised): 14 s (18 k-points, 5 steps) and 19 s (60 k-points, 2 steps) on 16 vCPUs.", "PBEsol+U DFPT Γ-point phonons, permittivity and Born charges with their ground state (20 atoms, 36 k-points, further k-points of its own for the field's response, spin-polarised): 7.2 min on 16 vCPUs (AMD EPYC).", "PBEsol+U DFPT Γ-point phonons with their ground state (20 atoms, 120 k-points, spin-polarised): 9.6 min on 16 vCPUs (AMD EPYC).", "Together these used 42 vCPU-hours."]}}